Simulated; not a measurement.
{"formula": "LaCu2ZnAl", "space_group": "I-4m2", "property": "optical response and colour of a metal", "method": {"name": "r²SCAN", "program": "dft", "known_error": "In our tests on 21 metals, its reflectance near 633 nm missed the measured one by 4 percentage points in the median, but by 19 to 28 in copper, TiN and AuAl₂, and in an earlier test by 38 in VN."}, "notes": ["The spectrum is that of independent particles, without local fields or spin–orbit coupling. The free electrons' damping isn't calculated, but taken as 0.1 eV. The transitions between bands are smeared by 0.1 eV, and their lifetimes, which would smooth peaks and dips, are left out.", "A reflectance is a flat surface's at normal incidence, and the colour is that of its mirror reflection in daylight. They and ε are means over polarisations. The film is free-standing and has that mean ε, and the sunlight is AM1.5G. The sphere is far smaller than the wavelength, and a value for a range is a mean over photon energy. The dip is the lowest clear local minimum from 390 to 750 nm, and its place is only rough.", "r²SCAN puts the filled d bands of Cu too high, so any transitions from them begin too low, in a true metal by some tenths of an eV. r²SCAN misplaces the f levels of La, so the transitions from or to them are unreliable.", "The lowest plasmon is taken as the first energy at which ε₁ rises through zero with an ε₂ under 2, or under 5 if that zero is sharp. The strongest peak of energy loss can lie far higher. Over 8 eV ε₁ often grazes zero, so the plasmon can be many eV wide, and another zero could have counted. Its energy hasn't been tested against measurement."], "structure": {"cell": {"a": 4.161, "c": 10.624}, "sites": [["La", "2a", 0, 0, 0], ["Cu", "4e", 0, 0, 0.3819], ["Zn", "2c", 0, 0.5, 0.25], ["Al", "2d", 0, 0.5, 0.75]], "relaxed_in": "r²SCAN", "starting_structure": "a calculated one from the Alexandria database"}, "values": {"unscreened_plasma_energy_of_free_electrons_eV": 5.05, "least_unscreened_plasma_energy_over_polarisations_eV": 4.19, "polarisation_of_plasmon_and_onset": "across c", "lowest_plasmon_eV": 12.78, "interband_onset_eV": null, "reflectance_percent": {"450 nm": 53, "550 nm": 58, "633 nm": 57, "650 nm": 57}, "permittivity_at_633_nm": {"ε1": -5.4, "ε2": 15}, "dip_in_reflectance": {"wavelength_nm": 650, "reflectance_percent": 57}, "interband_ε2": {"0.5 eV": 96, "0.75 eV": 64, "1 eV": 38, "1.25 eV": 22, "1.5 eV": 15, "2 eV": 15, "3 eV": 8.4, "5 eV": 6.8}, "plasmonic_quality_−ε1/ε2_at_633_nm": 0.36, "colour_CIELAB": {"L*": 81, "a*": -2, "b*": 4, "C*": 5}, "sunlight_absorbed_by_an_opaque_piece_percent": 32, "daylight_through_a_10_nm_film_percent": 30, "width_of_hyperbolic_range_eV": 0.0, "absorption_of_a_small_sphere_in_water_um2_per_um3": {"400 to 700 nm": 24, "700 to 1350 nm": 4.8}, "mean_interband_ε2_from_800_to_2500_nm": 43}, "ground_state": {"method": "r²SCAN", "program": "dft", "energy_above_hull_meV_per_atom": 59, "magnetic_order": "none"}, "notes_on_the_results": {"notes": ["The free electrons' plasma energy is 5.05 eV (5.4 across c and 4.2 along c). The plasmon is given for light polarised across c, where the crystal conducts best. With the transitions between bands, the lowest plasmon lies at 12.78 eV, where that polarisation's ε₁ rises through zero and ε₂, with the free electrons' part, is 0.61.", "Up to 8 eV, the mean ε₂ of the transitions between bands has a local peak of 3.6 at 7.3 eV. For light polarised across c, the ε₂ of the transitions between bands is already over 1 at 0.3 eV, the lowest energy that is looked at, so no onset is given. A clear window, in which it stays under 1 just above the plasmon, is looked for only where the plasmon lies under 5 eV.", "At 633 nm, depending on the polarisation, it reflects 60% across c and 52% along c, a contrast of 8 points.", "The absorption of a small sphere of it in water has no strong, clear peak between 0.5 and 5 eV, but rises to 77 μm² per μm³ by 5 eV. The sphere's plasmon needs ε₁ near −3.5 and a small ε₂.", "From 4.03 eV to 4.48 eV, ε₁ is negative for one polarisation and positive for another. But to count as hyperbolic it has to be larger in size than ε₂ in both, and no such range is 0.05 eV wide. Within that stretch it comes nearest at 4.32 eV, where ε is −1.8 + 7.8i across c and 0.78 + 8.0i along c."]}, "run_times": {"this_property": ["r²SCAN single point with independent-particle optics (5 atoms, 800 k-points, 400-point k-mesh for the optics, 74 bands, k·p interpolation between the k-points): 57 s on 4 vCPUs (AMD EPYC)."]}}